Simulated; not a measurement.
{"formula": "TlInSe2", "space_group": "I4/mcm", "property": "the gap and the moments in a hybrid functional", "method": {"name": "a hybrid functional, starting from the crystal as relaxed in r²SCAN+rVV10", "program": "dft", "settings": {"hybrid": "r2SCANh"}, "run_in": "r²SCANh", "as_run": ["The DFT code calculated the crystal as relaxed in r²SCAN+rVV10, with no atom moved, in r²SCANh, which has 10% exact exchange at every range, with the rest of exchange and correlation from r²SCAN."], "in_general": "Bands and any moments are made self-consistent in the hybrid from the ground state's magnetic order, with atoms held and without spin–orbit coupling. The less a crystal screens, the more exact exchange it needs. In our tests against 125 nonmagnetic solids' measured gaps, HSE06 was mostly nearer where PBE0 gave under 5 eV, which averaged 0.5 too wide. PBE0 was nearer above. Beyond 6.5 eV both fell short. The DFT code gives the levels and the moments, and our own scripts find the band edges among them.", "caveats": ["Spin–orbit coupling, which is left out, may narrow this gap. In our tests on 202 insulators with thallium, pooled over methods from PBE and r²SCAN to hybrids and G₀W₀, it took 0.15 eV off the gap in the median, and up to 1.0."]}, "notes": ["The DFT code calculated the crystal as relaxed in r²SCAN+rVV10, with no atom moved, in r²SCANh, which has 10% exact exchange at every range, with the rest of exchange and correlation from r²SCAN."], "structure": {"cell": {"a": 8.06, "c": 6.859}, "sites": [["Tl", "4a", 0, 0, 0.25], ["In", "4b", 0, 0.5, 0.25], ["Se", "8h", 0.1736, 0.6736, 0]], "relaxed_in": "r²SCAN+rVV10", "starting_structure": "a measured one from the Crystallography Open Database"}, "values": {"band_gap_by_r²SCANh_in_eV": 1.36}, "notes_on_the_results": {"notes": ["Band gap (r²SCANh): 1.36 eV, direct, at the zone-boundary point k = (1, 0, 0). Spin–orbit coupling, which is left out, may narrow this gap. In our tests on 202 insulators with thallium, pooled over methods from PBE and r²SCAN to hybrids and G₀W₀, it took 0.15 eV off the gap in the median, and up to 1.0. r²SCAN+rVV10's own gap is 0.92 eV, and direct. Here k is in the reciprocal axes of the conventional cell."]}, "run_times": {"this_calculation": ["r²SCANh single point (8 atoms, 4×4×4 k-mesh): 35 s on 16 vCPUs (Intel Xeon).", "r²SCANh single point with band energies (8 atoms, 4×4×4 k-mesh, bands at 2 k-points): 28 s on 16 vCPUs (AMD EPYC).", "Together these used 17 vCPU-minutes."]}}